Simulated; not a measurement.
{"formula": "AgCuIn10S16", "space_group": "P-4m2", "property": "band gap", "method": {"name": "HSE06, without phonons or spin–orbit coupling, but for the values that name the coupling", "program": "dft", "known_error": "In our tests on 80 compounds of Cu or Ag, HSE06 missed the measured gap by 0.35 eV on average, and was usually too narrow."}, "notes": ["Whether the gap is direct is left open, since the calculated cell is nearly 2 copies of a smaller one, whose bands it folds together.", "The change that spin–orbit coupling makes to the gap is from HSE06 made self-consistent with it."], "values": {"band_gap_eV": 0.91, "gap_type": null, "least_direct_gap_eV": null, "band_gap_with_spin_orbit_eV": 0.91}, "structure": {"cell": {"a": 7.633, "c": 10.828}, "sites": [["Ag", "1a", 0, 0, 0], ["Cu", "1c", 0.5, 0.5, 0.5], ["In", "2g", 0, 0.5, 0.2504], ["In", "4j", 0.2663, 0, 0.3746], ["In", "4k", 0.2423, 0.5, 0.863], ["S", "4j", 0.2311, 0, 0.6173], ["S", "4j", 0.2658, 0, 0.1373], ["S", "4k", 0.2483, 0.5, 0.623], ["S", "4k", 0.2661, 0.5, 0.1144]], "relaxed_in": "r²SCAN", "starting_structure": "a calculated one from the Materials Project"}, "ground_state": {"method": "r²SCAN", "program": "dft", "energy_above_hull_meV_per_atom": 0, "band_gap_eV": 0.22, "magnetic_order": "none"}, "run_times": {"this_property": ["HSE06 single point, 2 runs (28 atoms, 32 k-points): 32 to 34 s each on 32 vCPUs (AMD EPYC).", "HSE06 single point (28 atoms, 8 k-points): 28 s on 16 vCPUs (AMD EPYC).", "r²SCAN+SOC single point with band energies (28 atoms, 36 k-points, with a search for the band edges over many further k-points): 50 s on 16 vCPUs (AMD EPYC).", "HSE06 single point with band energies (28 atoms, 8 k-points, bands at 3 k-points): 33 s on 16 vCPUs (AMD EPYC).", "HSE06+SOC single point (28 atoms, 8 k-points): 94 s on 32 vCPUs (AMD EPYC).", "Together these used 1.9 vCPU-hours."]}}